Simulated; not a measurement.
{"formula": "BaO2", "space_group": "C2/c", "property": "relaxed structure and formation energy", "method": {"name": "r²SCAN", "program": "dft", "known_error": "On oxides and halides in our tests, it missed measured formation enthalpies by 0.07 eV per atom and volumes by 1% on average. Its competing phases and elements may have used any of our builds. Put on one zero, their energies agreed within 0.13 meV per atom in nine of ten, but about one magnetic run in fifty ended in another state."}, "notes": ["The hull is built from a list of measured and predicted phases of these elements, in the same method. Most of those were relaxed by a learned potential and then loosely by DFT, which in a few left the potential's cell as it was.", "The formation energy is relative to bcc Ba and O₂ molecules.", "The gap in r²SCAN is typically 20 to 30% too narrow, by our tests."], "values": {"formation_energy_eV_per_atom": -2.055, "energy_above_hull_meV_per_atom": 32, "cohesive_energy_eV_per_atom": 4.63, "band_gap_eV": 3.89, "gap_is_direct": false, "least_direct_gap_eV": 4.02, "density_g_per_cm3": 5.65, "volume_Å3_per_atom": 16.58, "magnetic_order": "none", "dimensions_of_bonding": 3, "is_polar": false, "nearest_neighbours_Å": {"O–O": 1.46, "Ba–O": 2.57}, "neighbours": {"Ba": "10 O at 2.57 to 2.97 Å", "O": "1 O at 1.46 Å and 5 Ba at 2.57 to 2.97 Å"}, "shortest_distances_of_other_pairs_Å": {"Ba–Ba": 3.69}, "lowest_mixture_of_other_formulas": [{"formula": "Ba(O2)2", "space_group": "P2_1/c", "share_of_atoms": 0.556, "formation_energy_eV_per_atom": -1.176, "structure_is_from": "the Materials Project"}, {"formula": "BaO", "space_group": "Fm-3m", "share_of_atoms": 0.444, "formation_energy_eV_per_atom": -2.759, "structure_is_from": "the Materials Project"}], "energy_above_that_mixture_meV_per_atom": -176}, "measured": ["Measured on BaO2 (tetragonal, I4/mmm): density 5.43 g/cm³.", "Measured on BaO2 (I4/mmm): formation enthalpy -634.3 kJ/mol (single crystal, 298 K).", "Measured on BaO2 (I4/mmm): formation enthalpy -151 kcal/mol.", "Measured on BaO2 (I4/mmm): formation enthalpy -629.7 kJ/mol (298 K).", "Measured on BaO2 (I4/mmm): volume 16.52 Å³/atom (diffraction).", "Measured on BaO2 (I4/mmm): volume 16.33 Å³/atom (diffraction)."], "structure": {"cell": {"a": 6.978, "b": 4.308, "c": 6.764, "beta": 101.95}, "sites": [["Ba", "4e", 0, 0.1712, 0.25], ["O", "8f", 0.1882, 0.371, 0.9433]], "relaxed_in": "r²SCAN", "before_relaxation": {"source": "a calculated one from the Alexandria database", "space_group": "C2/c", "cell": {"a": 7.141, "b": 4.412, "c": 6.998, "beta": 98.51}, "sites": [["Ba", "4e", 0, 0.2054, 0.25], ["O", "8f", 0.1767, 0.3257, 0.9284]]}}, "notes_on_the_results": {"notes": ["DFT reaches this structure both by itself and after a learned potential has taken the relaxation's first steps. No distortion of lower symmetry was looked for, except any that an order of spins or orbitals brings, so the crystal may be unstable against one.", "Through its 10 O, Ba shares faces with 6 Ba, and edges with 10 Ba.", "The crystal lies 32 meV per atom above another structure of this formula, a measured one (COD 9013413) in space group I4/mmm. That structure has a formation energy of −2.087 eV per atom and 16.6 Å³ per atom, and is listed with 3 atoms in its primitive cell. On its own mesh of k-points, that structure's gap is 2.7 eV in r²SCAN.", "No moments survive from a start with parallel spins.", "The band gap is indirect, from the zone-boundary point k = (0.5, 0.5, −0.5) to the zone-boundary point k = (0.5, 0.5, 0). The least direct gap lies at the zone-boundary point k = (0.5, 0.5, 0). Here k is in the reciprocal axes of the conventional cell."]}, "run_times": {"relaxation_and_ground_state": ["The learned potential PET-MAD, first guess at the structure, which DFT may not use (6 atoms): 12 s on 4 vCPUs (Intel Xeon).", "r²SCAN single point, 3 runs (6 atoms): from 9 s to 10 s (both of those: 96 k-points, spin-polarised) on 4 vCPUs (AMD EPYC), summing to 28 s.", "r²SCAN relaxation, 3 runs (6 atoms): from 6 s (64 k-points, 2 steps) to 8 s (64 k-points, 6 steps) on 4 vCPUs (AMD EPYC), summing to 22 s.", "r²SCAN single point with band energies, 3 runs (6 atoms, 96 k-points): from 7 s (bands at 30 k-points) to 11 s (bands at 163 k-points) on 4 vCPUs (AMD EPYC), summing to 25 s.", "Together these used 5.8 vCPU-minutes."]}}